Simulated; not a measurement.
{"series": "Steps on Mo(110)", "what_changes": "the step's direction", "about": "These values are gathered from the members' own records, and the series may have further members that aren't given here. A pair of members is compared in the methods that have both. The methods disagree on it if two put it in opposite orders, each by more than any stated margin, and it's otherwise too close to tell if one is within that margin. Signs are counted likewise. A percentage is null where the mean size is within the margin. Agreement between methods doesn't show that they're right.", "quantities": [{"quantity": "the step's energy with the widest terraces calculated, in meV/Å", "methods_and_checks": ["Single points in VASP on PBEsol's structures, each stretched to the method's own bulk lattice, at 0 K and with no reconstruction. The slabs are about 18 Å thick, with 0.3 eV of smearing. The method missed our check against eight measured ratios of step energies, with a median error of 14% in r²SCAN+rVV10."], "members": [{"member": "the step along [001]", "r²SCAN+rVV10": 232.0, "PBEsol": 216.0, "RPBE": 188.2, "LDA": 219.7}, {"member": "the step along [1-10]", "r²SCAN+rVV10": 195.2, "PBEsol": 184.8, "RPBE": 155.3, "LDA": 187.0}, {"member": "the step along [1-11]", "r²SCAN+rVV10": 178.8, "PBEsol": 167.9, "RPBE": 142.0, "LDA": 167.9}], "agreement": {"margin": 3.0, "all methods": {"on_each_member's_sign": {"agree": 3, "disagree": 0}, "on_each_pair's_order": {"agree": 3, "disagree": 0}}, "PBEsol against r²SCAN+rVV10": {"on_each_member's_sign": {"agree": 3, "disagree": 0}, "on_each_pair's_order": {"agree": 3, "disagree": 0}, "mean_difference": -12.4, "mean_absolute_difference_as_percent_of_the_mean_size": 6.2, "mean_absolute_difference_in_changes_between_members_as_percent_of_their_mean_size": 10.5}, "RPBE against r²SCAN+rVV10": {"on_each_member's_sign": {"agree": 3, "disagree": 0}, "on_each_pair's_order": {"agree": 3, "disagree": 0}, "mean_difference": -40.2, "mean_absolute_difference_as_percent_of_the_mean_size": 19.9, "mean_absolute_difference_in_changes_between_members_as_percent_of_their_mean_size": 13.2}, "LDA against r²SCAN+rVV10": {"on_each_member's_sign": {"agree": 3, "disagree": 0}, "on_each_pair's_order": {"agree": 3, "disagree": 0}, "mean_difference": -10.5, "mean_absolute_difference_as_percent_of_the_mean_size": 5.2, "mean_absolute_difference_in_changes_between_members_as_percent_of_their_mean_size": 7.7}}}]}